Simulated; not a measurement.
{"formula": "BiGaIr2S6", "space_group": "P2_1/m", "property": "point defect", "of": {"defect": "Si on Ga's site"}, "method": {"name": "DD-RSH-CAM supercell at one k-point, with the atoms held where r²SCAN left them after a search in PBEsol, and corrected for its size", "program": "VASP 6.6.1, with our DFT code for the band gap and the permittivities, and pydefect 0.10.1 for the correction", "known_error": "Seventeen donors' levels were 0.19 eV from measured ones on average, but the six deeper than 0.1 eV were 0.4 off and the worst 1.7."}, "notes": ["Charges from +1 to −1 were calculated, in a supercell of 60 atoms whose images lie 10.6 Å apart. There, at one mean-value k-point, away from Γ, VASP relaxed twelve defect structures with PBEsol, and then, with r²SCAN, the best at each charge that the defect held. A relaxation stops, often at its first step in the second functional, once it is predicted to gain under 4 meV more in the first or 8 meV in the second, and that gain is counted. One that runs out of steps may have up to 50 meV left. The size correction (after Kumagai and Oba) uses a static permittivity of 13 to 26 by axis.", "This method can miss carriers that trap themselves on low-spin Co in its oxides, so it may miss one on Ir here, and a shallow level may in truth be deep.", "Only the nearest neighbours are listed, so longer bonds may be left out.", "A shallow level's depth isn't the hybrid's own, since the model takes its mass and permittivity from the study in r²SCAN."], "caution": "Some of these results are doubtful; see the notes after them.", "values": {"host_band_gap_eV": 1.76, "stable_charges": [1, 0], "transition_levels": [{"charges": "+1/0", "above_valence_band_eV": 1.71, "below_conduction_band_eV": 0.05, "kind": "shallow donor"}]}, "structure": {"cell": {"a": 10.56, "b": 3.683, "c": 11.565, "beta": 116.24}, "sites": [["Bi", "2e", 0.0995, 0.25, 0.372], ["Ga", "2e", 0.6623, 0.25, 0.9211], ["Ir", "2e", 0.2516, 0.25, 0.7526], ["Ir", "2e", 0.4572, 0.25, 0.3532], ["S", "2e", 0.0499, 0.25, 0.7963], ["S", "2e", 0.2537, 0.25, 0.1446], ["S", "2e", 0.4587, 0.25, 0.7228], ["S", "2e", 0.6322, 0.25, 0.5699], ["S", "2e", 0.6399, 0.25, 0.107], ["S", "2e", 0.8554, 0.25, 0.3917]], "relaxed_in": "r²SCAN", "starting_structure": "a calculated one from the Open Quantum Materials Database"}, "ground_state": {"method": "r²SCAN", "program": "our DFT code", "energy_above_hull_meV_per_atom": 28, "magnetic_order": "none"}, "notes_on_the_results": {"notes": ["VASP then ran DD-RSH-CAM on three of the defect's structures and on the perfect cell, with the atoms held. Those are the states that were stable in r²SCAN or might become so, and the hybrid hasn't tested any other charge. The valence-band top is the perfect cell's highest level, moved by r²SCAN's step from its k-point to the true top, and the gap of 1.8 eV is DD-RSH-CAM's by our DFT code. These values leave out spin–orbit coupling, which narrows the ground state's gap by 0.07 eV. DD-RSH-CAM's share of exact exchange falls from 100% at short range to 9% at long range, which is the inverse of the crystal's electronic permittivity, and is half way between at 0.4 Å. Where a band edge is made of d levels whose shell isn't full, DD-RSH-CAM's gap can be far too wide: by 1 to 3 eV in the monoxides from MnO to NiO (Liu et al., 2020, J. Phys.: Condens. Matter 32, 015502). In our tests it is 0.7 eV too wide in TiO₂, whose shell is empty, and in LiCoO₂, whose cobalt has no moment, it is 6.5 eV where HSE06 gives 4.2.", "As the Fermi level rises through the gap, the defect's charge goes from +1 to 0. (+1/0) is shallow: no deeper state of its electron was found, and a hydrogen-like model with a calculated band mass of 0.97 free-electron masses binds it by roughly 0.046 eV. No negative state was found to be stable in the gap (though the crossing (+1/−1) lies only 0.07 eV inside the conduction band).", "Counting from the valence-band top, the study from r²SCAN's energies, in HSE06's gap of 1.6 eV, has (+1/0) shallow, about 0.046 eV from the conduction-band bottom by a hydrogen-like model; (0/−1) at 1.62 eV. That puts (0/−1) 0.02 eV below HSE06's conduction-band bottom.", "At a charge of +1, it has 4 S at 2.15 to 2.22 Å, where Ga had 4 S at 2.26 to 2.35 Å.", "In DD-RSH-CAM some of the charge is in a band at a charge of 0, so that state is left out.", "These further numbers aren't settled. A state at a charge of 0 isn't counted, since some of the charge is in a band. If it is counted, then by DD-RSH-CAM's own states, at +1, 0 and −1, (+1/0) lies 0.18 eV below the conduction-band bottom. The energy of so spread an electron depends on the cell. At its one k-point, the perfect crystal's lowest empty level lies 0.12 eV above the conduction-band bottom, and the electron gains up to 0.16 eV by exchange with itself.", "The remaining notes are on the crystal's structure and ground state.", "Spin–orbit coupling narrows the gap in r²SCAN little, if at all. In our tests on such compounds of Pb, Bi or Po, that gap was typically 20 to 30% narrower than HSE06's, which may itself be too wide."]}, "run_times": {"this_property": ["Our DFT code, r²SCAN DFPT permittivity and Born charges with their ground state (20 atoms, 70 k-points, further k-points of its own for the field's response): 2.6 min on 16 vCPUs (AMD EPYC).", "Our DFT code, RPA@r²SCAN dielectric matrix at one q-point with its ground state (20 atoms, 3 k-points, 1,683 empty bands, 150 eV screening cutoff): 69 s on 16 vCPUs (AMD EPYC).", "Our DFT code, DD-RSH-CAM single point (20 atoms, 48 k-points): 2.6 min on 32 vCPUs (AMD EPYC).", "Our DFT code, DD-RSH-CAM's screened stand-in single point with band energies (20 atoms, 48 k-points, bands at 4 k-points): 3.7 min on 32 vCPUs (AMD EPYC).", "Our DFT code, r²SCAN single point (20 atoms, 24 k-points): 22 s on 4 vCPUs (AMD EPYC).", "Our DFT code, r²SCAN single point (20 atoms, 100 k-points): 16 s on 16 vCPUs (AMD EPYC).", "Our DFT code, HSE06 single point with band energies (20 atoms, 48 k-points, bands at 4 k-points): 3.1 min on 32 vCPUs (AMD EPYC).", "Our DFT code, r²SCAN single point with band energies (20 atoms, 70 k-points, bands at 4 k-points): 10 s on 16 vCPUs (AMD EPYC).", "Our DFT code, r²SCAN DFPT Γ-point phonons, permittivity and Born charges with their ground state (20 atoms, 70 k-points, further k-points of its own for the field's response): 3.5 min on 16 vCPUs (AMD EPYC).", "pydefect, finite-size charge corrections, 13 runs: 2 to 4 s each on 4 vCPUs, summing to 37 s.", "Its runs, timed or not, include those on the perfect crystal, and the semilocal search for the defect's structures."]}}